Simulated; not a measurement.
{"formula": "SrVHO2", "space_group": "P4/mmm", "property": "infrared spectrum", "method": {"name": "r²SCAN, from the harmonic vibrations at Γ and the Born charges, with those charges from Berry phases, and with the electronic permittivity in HSE06", "program": "dft", "known_error": "In our tests of r²SCAN on 200 measured infrared and Raman lines of 41 crystals, half of the frequencies were within 1.6% and nine in ten within 7%, soft ones worst, but no intensity was compared with a measurement; none of those tests was on a magnet."}, "notes": ["In our tests HSE06's electronic permittivity was 5% below the measured one in MnO, and 7 to 25% below PBEsol+U's in four oxides.", "By symmetry, the optical modes are 3A2u + 4Eu, seen in infrared spectra alone; and B2u, seen in neither.", "Only a few kinds of bond are examined in naming a mode's motion, so it may also stretch others.", "The lines are at their harmonic, transverse frequencies. Stability away from Γ wasn't calculated. Intensities are areas, averaged over directions and for a mole of the formula as it's written. A relative one has the largest as 100, and is null where symmetry forbids the line. Brackets give the direction of the field that is absorbed. Only the main shares of the kinetic energy are given.", "The remaining notes are on the crystal's structure and ground state.", "r²SCAN can choose the wrong magnetic order, or give one to a crystal that really has none."], "caution": "The crystal's structure or ground state is in some doubt; see the notes after the results.", "values": {"infrared_active_lines": 7, "strongest_line_cm-1": 1426, "its_intensity_km_per_mol": 4086, "total_intensity_km_per_mol": 8915, "highest_polar_longitudinal_frequency_cm-1": 1676, "lines": [{"frequency_cm-1": 166, "symmetry": "A2u (∥ c)", "relative_intensity": 4, "raman_active": false, "kinetic_energy": "Sr 49%, V 32%, O 19%"}, {"frequency_cm-1": 169, "symmetry": "Eu (⊥ c)", "relative_intensity": 8, "raman_active": false, "kinetic_energy": "Sr 49%, V 29%, O 21%"}, {"frequency_cm-1": 279, "symmetry": "Eu (⊥ c)", "relative_intensity": 45, "raman_active": false, "kinetic_energy": "O 66%, V 33%"}, {"frequency_cm-1": 286, "symmetry": "B2u", "relative_intensity": null, "raman_active": false, "kinetic_energy": "O 100%"}, {"frequency_cm-1": 349, "symmetry": "A2u (∥ c)", "relative_intensity": 12, "raman_active": false, "kinetic_energy": "O 62%, V 38%"}, {"frequency_cm-1": 536, "symmetry": "Eu (⊥ c)", "relative_intensity": 46, "raman_active": false, "kinetic_energy": "O 92%"}, {"frequency_cm-1": 817, "symmetry": "Eu (⊥ c)", "relative_intensity": 3, "raman_active": false, "kinetic_energy": "H 97%"}, {"frequency_cm-1": 1426, "symmetry": "A2u (∥ c)", "relative_intensity": 100, "raman_active": false, "kinetic_energy": "H 99%", "motion": "stretches V–H"}]}, "structure": {"cell": {"a": 3.929, "c": 3.661}, "sites": [["Sr", "1a", 0, 0, 0], ["V", "1d", 0.5, 0.5, 0.5], ["O", "2e", 0, 0.5, 0.5], ["H", "1c", 0.5, 0.5, 0]], "relaxed_in": "r²SCAN", "starting_structure": "a calculated one from the Open Quantum Materials Database"}, "ground_state": {"method": "r²SCAN", "program": "dft", "energy_above_hull_meV_per_atom": 0, "magnetic_order": "antiferromagnetic"}, "notes_on_the_results": {"notes": ["The Born charges, as means over directions and each element's atoms, are 2.57 for Sr, 3.85 for V, −2.74 for O and −0.93 for H. A line's dipole needn't follow from the mean Born charges, since their principal values run from 2.57 to 4.49 for V, from −4.54 to −1.60 for O and from −2.08 to −0.35 for H.", "The remaining notes are on the crystal's structure and ground state.", "Without a U, the gap in r²SCAN of a compound with moments on an open d shell can be several times too narrow."]}, "run_times": {"this_property": ["r²SCAN finite-difference Γ-point phonons with their ground state (10 atoms, 7×7×7 k-mesh, spin-polarised): 64 s on 16 vCPUs (AMD EPYC).", "r²SCAN single point with Berry-phase polarisation, 5 runs (10 atoms, 7×7×7 k-mesh, spin-polarised): 10 to 26 s each on 4 vCPUs, summing to 89 s.", "r²SCAN single point with Berry-phase polarisation, 4 runs (10 atoms, 7×7×7 k-mesh, spin-polarised): 10 to 15 s each on 16 vCPUs (AMD EPYC), summing to 53 s.", "HSE06 single point (10 atoms, 75 k-points, spin-polarised): 18 s on 16 vCPUs (AMD EPYC).", "HSE06 DFPT permittivity and Born charges with their ground state (10 atoms, 75 k-points, further k-points of its own for the field's response, spin-polarised): 8.5 min on 16 vCPUs (AMD EPYC).", "Together these used 3.0 vCPU-hours."]}}